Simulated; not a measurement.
{"formula": "Ni5Cu2Zn2", "space_group": "C2/m", "property": "magnetic ground state among collinear orders", "method": {"name": "r²SCAN", "program": "dft", "known_error": "On metals of V to Ni other than oxides and halides in our tests, it told rightly whether a magnet has a net moment or is an antiferromagnet in 82 of 96, made strong magnets' net moments 14% too large on average, and gave moments to 13 of 22 that have no magnetic order. Its competing phases and elements may have used any of our builds. Put on one zero, their energies agreed within 0.13 meV per atom in nine of ten, but about one magnetic run in fifty ended in another state."}, "notes": ["The moments are spins alone, and a site's is that within a sphere whose radius is about 0.4 of its atom's shortest bond.", "A label such as Ni1 counts that element's sites, in the structure's order.", "Moments that are too large can reverse the polarisation's sign, as they do in iron.", "In our tests r²SCAN made most magnetic metals' net moments too large, a few by over half. A weak moment can be several times too large, and even a large one may not be real."], "caution": "Some of these results are doubtful; see the notes after them.", "values": {"magnetic_order": "ferromagnetic", "kind_of_order_is_decided_in_this_method": false, "net_moment_μB_per_formula_unit": 1.06, "magnetisation_T": 0.12, "site_moments_μB": {"Ni1": 0.24, "Ni2": 0.22, "Ni3": 0.27}, "spin_polarisation_at_fermi_level_percent": -43, "list_of_orders": [{"order": "spins opposed in all of the Ni3–Ni3 pairs at 2.47 Å and 2/3 of the Ni1–Ni3 pairs at 5.58 Å (0.2 μB on only 1/5 of the Ni)", "energy_meV_per_magnetic_atom": -0.1}, {"order": "parallel spins", "energy_meV_per_magnetic_atom": 0}, {"order": "spins opposed in none of the Ni3–Ni3 pairs at 2.47 Å, all of the Ni2–Ni2 pairs at 2.54 Å and all of the Ni1–Ni3 pairs at 5.58 Å (0.2 μB on only 3/5 of the Ni)", "energy_meV_per_magnetic_atom": 0.2}]}, "structure": {"cell": {"a": 10.681, "b": 3.544, "c": 5.591, "beta": 108.71}, "sites": [["Ni", "2a", 0, 0, 0], ["Ni", "4i", 0.1117, 0, 0.6721], ["Ni", "4i", 0.3305, 0, 0.0009], ["Cu", "4i", 0.2234, 0, 0.3292], ["Zn", "4i", 0.4454, 0, 0.6737]], "relaxed_in": "r²SCAN", "starting_structure": "a calculated one from the Alexandria database"}, "ground_state": {"method": "r²SCAN", "program": "dft", "energy_above_hull_meV_per_atom": 46}, "notes_on_the_results": {"notes": ["By their coarse meshes of k-points, the list's energies can be several meV off.", "The polarisation is averaged over about 0.1 eV, and is negative since it favours the minority spin.", "The magnetic order is undecided, since the lowest states are too close to rank with confidence. One of them has opposed spins and no net moment, and the values are for another. DFT often gives a metal weak moments that the real one lacks, so this one's may not be real.", "This is the lowest state found from 31 collinear starts. The list's distances and energies, per Ni, are from rougher runs with fewer k-points, on the structure relaxed from parallel spins. With the two compared states relaxed and with the full k-points, the best other state lies 0.5 meV per Ni higher. The list leaves out further states, from +2.3 up."]}}